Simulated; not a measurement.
{"formula": "Ca3Fe2N4", "space_group": "Imm2", "property": "relaxed structure and formation energy", "method": {"name": "r²SCAN", "program": "dft", "known_error": "On compounds other than oxides and halides in our tests, it missed measured formation enthalpies by 0.06 eV per atom and volumes by 1.6% on average. Its competing phases and elements may have used one too. Put on one zero, their energies agreed within 0.13 meV per atom in nine of ten, but about one magnetic run in fifty ended in another state."}, "notes": ["A learned potential took the relaxation's first steps, and DFT finished it. No distortion of lower symmetry was looked for, except any that an order of spins or orbitals brings, so the crystal may be unstable against one.", "The hull is built from a list of measured and predicted phases of these elements, in the same method. Most of those were relaxed by a learned potential and then loosely by DFT, which in a few left the potential's cell as it was.", "In our tests the cohesive energies of 22 transition metals missed by 0.4 eV per atom on average, and a compound carries its elements' errors in proportion.", "A label such as Ca1 counts that element's sites, in the structure's order.", "The formation energy is relative to fcc Ca, ferromagnetic bcc Fe and N₂ molecules.", "Our list of phases has no other structure of this formula, so none was compared.", "The relaxed crystal is itself among the listed phases, one from the Materials Project.", "Its gap is called direct or indirect in the zone of the magnetic cell, which is twice as large as the crystal's primitive cell and folds its bands.", "r²SCAN can choose the wrong magnetic order, or give one to a crystal that really has none."], "caution": "Some of these results are doubtful; see the notes after them.", "values": {"formation_energy_eV_per_atom": -0.719, "energy_above_hull_meV_per_atom": 88, "cohesive_energy_eV_per_atom": 4.58, "band_gap_eV": 0.84, "gap_is_direct": false, "least_direct_gap_eV": 0.87, "density_g_per_cm3": 3.27, "volume_Å3_per_atom": 16.25, "magnetic_order": "antiferromagnetic", "kind_of_order_is_decided_in_this_method": true, "net_moment_μB_per_formula_unit": 0.0, "dimensions_of_bonding": 3, "is_polar": true, "nearest_neighbours_Å": {"Fe–N": 1.72, "Ca–N": 2.4}, "neighbours": {"Ca1": "4 N (2 at 2.40 and 2 at 2.44 Å) [CaN₄, with angles of 93, 143 and 161°]", "Ca2": "5 N at 2.45 to 2.62 Å", "Fe": "3 N (1 at 1.72, 1 at 1.77 and 1 at 1.84 Å) and 1 Fe at 2.37 Å [FeN₃, flat, with angles of 98, 119 and 143°]", "N1": "2 Fe at 1.77 Å (84° apart) and 2 Ca at 2.45 Å", "N2": "2 Fe at 1.84 Å (80° apart) and 4 Ca (2 at 2.44 and 2 at 2.56 Å)", "N3": "1 Fe at 1.72 Å and 4 Ca (1 at 2.40, 2 at 2.49 and 1 at 2.62 Å)"}, "shortest_distances_of_other_pairs_Å": {"Ca–Fe": 2.92, "Ca–Ca": 3.34}, "lowest_mixture_of_other_formulas": [{"formula": "Ca3Fe3N5", "space_group": "P-1", "share_of_atoms": 0.611, "formation_energy_eV_per_atom": -0.728, "structure_is_from": "the Materials Project"}, {"formula": "Ca3FeN3", "space_group": "Cmcm", "share_of_atoms": 0.389, "formation_energy_eV_per_atom": -0.931, "structure_is_by_analogy": true}], "energy_above_that_mixture_meV_per_atom": 88}, "structure": {"cell": {"a": 4.822, "b": 10.27, "c": 5.906}, "sites": [["Ca", "2a", 0, 0, 0], ["Ca", "4d", 0, 0.3124, 0.2837], ["Fe", "4d", 0, 0.3846, 0.806], ["N", "2b", 0, 0.5, 0.0287], ["N", "2b", 0, 0.5, 0.5681], ["N", "4d", 0, 0.2211, 0.87]], "relaxed_in": "r²SCAN", "before_relaxation": {"source": "a calculated one from the Materials Project", "space_group": "Imm2", "cell": {"a": 4.857, "b": 10.224, "c": 5.921}, "sites": [["Ca", "2a", 0, 0, 0], ["Ca", "4d", 0, 0.3086, 0.2767], ["Fe", "4d", 0, 0.3857, 0.8016], ["N", "2b", 0, 0.5, 0.0221], ["N", "2b", 0, 0.5, 0.5663], ["N", "4d", 0, 0.2201, 0.8498]]}}, "notes_on_the_results": {"notes": ["Through its 4 N, Ca1 shares edges with 4 Ca, and corners with 4 Ca (Ca–N–Ca 92 to 161°) and 6 Fe. Through its 5 N, Ca2 shares edges with 3 Ca and 1 Fe, and corners with 7 Ca (Ca–N–Ca 92 to 151°) and 5 Fe. Through its 3 N, Fe shares edges with 1 Ca and 1 Fe, and corners with 8 Ca.", "Without a U, the gap in r²SCAN of a compound with moments on an open d shell can be several times too narrow."]}, "run_times": {"relaxation_and_ground_state": ["r²SCAN single point, 10 runs: from 10 s (9 atoms, 72 k-points, spin-polarised) to 44 s (18 atoms, 128 k-points, spin-polarised) on 4 vCPUs, summing to 5.0 min.", "r²SCAN single point, 21 runs (spin-polarised): from 11 s (9 atoms, 300 k-points, light settings) to 49 s (36 atoms, 80 k-points, light settings) on 16 vCPUs, summing to 7.8 min.", "r²SCAN relaxation, 4 runs (spin-polarised): from 30 s (9 atoms, 135 k-points, 7 steps) to 54 s (18 atoms, 63 k-points, 6 steps) on 4 vCPUs, summing to 2.8 min.", "r²SCAN relaxation, 2 runs (spin-polarised): 9 s (9 atoms, 256 k-points, 2 steps) and 29 s (18 atoms, 72 k-points, 5 steps) on 16 vCPUs (AMD EPYC).", "r²SCAN relaxation (18 atoms, 144 k-points, spin-polarised, 2 steps): 4 s on one H100 GPU.", "r²SCAN single point with band energies (18 atoms, 128 k-points, bands at 132 k-points, spin-polarised): 40 s on 16 vCPUs (AMD EPYC).", "r²SCAN single point with band energies, 2 runs (18 atoms, 128 k-points, bands at 15 k-points, spin-polarised): 52 s to 2.1 min each on 4 vCPUs (Intel Xeon).", "Together these used 3.1 vCPU-hours and 4 s of an H100."]}}